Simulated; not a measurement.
{"formula": "Li2Mo2O5(SeO3)2", "space_group": "Pmn2_1", "property": "a calculation that gave no result", "of": "relaxed structure and ground state", "method": {"name": "vdW-DF2", "program": "VASP 6.6.1", "in_general": "The crystal is relaxed with density functional theory in VASP, a plane-wave PAW code, using vdW-DF2, a nonlocal van der Waals functional, with spin. DFT starts from a learned potential's guess (PET-MAD or PET-OMat) where that lies near the starting structure, and from the starting structure too where the guess goes far. A few collinear magnetic orders are tried wherever a moment survives, and the relaxation keeps the starting symmetry unless such an order lowers it. All this is at 0 K, for perfectly ordered crystals, without zero-point energy, spin–orbit coupling or a Hubbard U. VASP gives the energies, forces and stresses, and our own optimiser moves the atoms and the cell, with the stress corrected for the finite cutoff."}, "notes": ["Its times may leave out other runs that it had begun."], "structure": {"relaxed_in": null, "starting_structure": "a measured one from the Crystallography Open Database", "before_relaxation": {"space_group": "Pmn2_1", "cell": {"a": 8.269, "b": 16.655, "c": 19.232}, "sites": [["Li", "2a", 0, 0.0016, 0], ["Li", "2a", 0, 0.0117, 0.4862], ["Li", "2a", 0, 0.4912, 0.2506], ["Li", "2a", 0, 0.4953, 0.7346], ["Li", "4b", 0.216, 0.3392, 0.4954], ["Li", "4b", 0.223, 0.1666, 0.2443], ["Li", "4b", 0.234, 0.6741, 0.4864], ["Li", "4b", 0.235, 0.838, 0.2448], ["Mo", "4b", 0.2011, 0.8625, 0.5733], ["Mo", "4b", 0.2022, 0.8428, 0.0637], ["Mo", "4b", 0.2037, 0.0024, 0.8477], ["Mo", "4b", 0.2042, 0.6478, 0.8172], ["Mo", "4b", 0.2061, 0.4896, 0.0961], ["Mo", "4b", 0.2066, 0.3508, 0.8149], ["Se", "2a", 0, 0.0107, 0.2245], ["Se", "2a", 0, 0.1726, 0.8814], ["Se", "2a", 0, 0.2366, 0.3904], ["Se", "2a", 0, 0.2642, 0.6385], ["Se", "2a", 0, 0.2661, 0.1167], ["Se", "2a", 0, 0.4655, 0.9284], ["Se", "2a", 0, 0.5183, 0.4701], ["Se", "2a", 0, 0.6584, 0.1257], ["Se", "2a", 0, 0.7058, 0.6767], ["Se", "2a", 0, 0.7807, 0.3693], ["Se", "2a", 0, 0.7983, 0.9206], ["Se", "2a", 0, 0.9834, 0.6806], ["O", "2a", 0, 0.0039, 0.7673], ["O", "2a", 0, 0.0078, 0.8986], ["O", "2a", 0, 0.1024, 0.2551], ["O", "2a", 0, 0.1826, 0.6853], ["O", "2a", 0, 0.2693, 0.8493], ["O", "2a", 0, 0.274, 0.0322], ["O", "2a", 0, 0.3126, 0.4442], ["O", "2a", 0, 0.4021, 0.7925], ["O", "2a", 0, 0.4801, 0.0161], ["O", "2a", 0, 0.4916, 0.1455], ["O", "2a", 0, 0.5989, 0.7867], ["O", "2a", 0, 0.613, 0.4939], ["O", "2a", 0, 0.7242, 0.8604], ["O", "2a", 0, 0.7544, 0.0942], ["O", "2a", 0, 0.7878, 0.6239], ["O", "2a", 0, 0.8003, 0.2857], ["O", "2a", 0, 0.8915, 0.0326], ["O", "2a", 0, 0.9177, 0.5523], ["O", "4b", 0.1546, 0.1971, 0.1355], ["O", "4b", 0.1548, 0.2505, 0.578], ["O", "4b", 0.1555, 0.2572, 0.3317], ["O", "4b", 0.1561, 0.7279, 0.7305], ["O", "4b", 0.1567, 0.4736, 0.5182], ["O", "4b", 0.1572, 0.616, 0.0809], ["O", "4b", 0.157, 0.9625, 0.2691], ["O", "4b", 0.159, 0.4019, 0.92], ["O", "4b", 0.1586, 0.7119, 0.3798], ["O", "4b", 0.1604, 0.1331, 0.8372], ["O", "4b", 0.1613, 0.92, 0.6756], ["O", "4b", 0.162, 0.7701, 0.9706], ["O", "4b", 0.1678, 0.9822, 0.4151], ["O", "4b", 0.1704, 0.0925, 0.5247], ["O", "4b", 0.1696, 0.4099, 0.2693], ["O", "4b", 0.1714, 0.065, 0.0435], ["O", "4b", 0.1712, 0.5716, 0.2944], ["O", "4b", 0.172, 0.4907, 0.6656], ["O", "4b", 0.1996, 0.873, 0.1486], ["O", "4b", 0.2009, 0.7931, 0.5076], ["O", "4b", 0.217, 0.902, 0.8334], ["O", "4b", 0.2223, 0.6094, 0.8992], ["O", "4b", 0.2358, 0.2891, 0.7452], ["O", "4b", 0.2369, 0.3889, 0.0828]]}}, "notes_on_the_results": {"notes": ["It was stopped before it finished."]}, "run_times": {"this_calculation": ["The learned potential PET-MAD, first guess at the structure, which DFT may not use (204 atoms): 54 s on 4 vCPUs (Intel Xeon).", "VASP, vdW-DF2 single point (204 atoms, 4 k-points, spin-polarised, light settings): 3.4 h on 32 vCPUs (AMD EPYC).", "The learned potential PET-OMat, finite-difference Hessian to precondition DFT's relaxation (204 atoms): 1.9 min on 4 vCPUs (Intel Xeon).", "VASP, vdW-DF2 relaxation, unfinished (204 atoms, 4 k-points): 10 h on 32 vCPUs (AMD EPYC).", "Together these used 429 vCPU-hours."]}}